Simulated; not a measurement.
{"formula": "K4La3NpTe8", "space_group": "R-3m", "property": "effective masses", "method": {"name": "r²SCAN+rVV10 without spin–orbit coupling or phonons, as the bare bands' conductivity masses, averaged over each edge's carriers at 300 K", "program": "The DFT code and BoltzTraP2 26.3.1", "known_error": "We have no test on magnets or on f bands, whose masses depend strongly on the functional."}, "notes": ["A carrier's mass is the harmonic mean over directions.", "The distance to the next band is the least at one k-point, among the states within 0.1 eV of the edge.", "A density-of-states mass is that of one band with both spins which would hold as many carriers.", "Spin–orbit coupling splits a degenerate valence top, and can make the holes' density-of-states mass lighter.", "The moments are held in their order, which a real crystal may have lost at 300 K. Another order, even of nearly the same energy, can halve or double a heavy mass.", "The calculated cell is nearly 4 copies of a smaller one. That folds the bands, so the next band can be the same one, brought from another wavevector.", "In reality an actinide's 5f bands are much changed by spin–orbit coupling and by correlation, which are left out, so the figures for any edge that is made of them are only a rough guide.", "The remaining notes are on the crystal's structure and ground state.", "A partly filled 5f shell has several states in r²SCAN, and a calculation can end in one that is up to 0.1 eV per atom above the lowest, with another gap and another ranking of the magnetic orders.", "The ground state's moments on neptunium are the spins alone, without the orbital moments that spin–orbit coupling brings. The real moments on neptunium, and their order, may be quite different, or they may vanish.", "With moments on an open 5f shell, the gap in r²SCAN+rVV10 was typically one to two thirds of HSE06's in our tests, both without spin–orbit coupling, which may narrow them.", "With spin–orbit coupling a gap in r²SCAN+rVV10 is usually too narrow, so it needn't be nearer the real one than the gap without.", "r²SCAN+rVV10 can choose the wrong magnetic order, or give one to a crystal that really has none."], "caution": "The crystal's structure or ground state is in some doubt; see the notes after the results.", "values": {"electron_mass_mₑ": 0.64, "electron_masses_by_direction_mₑ": {"in the ab plane": 0.58, "along c": 0.83}, "electron_density_of_states_mass_mₑ": 0.46, "effective_density_of_conduction_states_at_300_K_per_cm3": 7.7e+18, "distance_to_the_next_conduction_band_of_its_spin_eV": 0.04, "distance_to_the_conduction_bottom_of_the_other_spin_eV": 0.13, "hole_mass_mₑ": 1.2, "hole_masses_by_direction_mₑ": {"in the ab plane": 0.87, "along c": 7.4}, "hole_density_of_states_mass_mₑ": 1.4, "effective_density_of_valence_states_at_300_K_per_cm3": 4.2e+19, "distance_to_the_next_valence_band_of_its_spin_eV": 0.0, "distance_to_the_valence_top_of_the_other_spin_eV": 0.63}, "structure": {"cell": {"a": 9.329, "c": 24.194}, "sites": [["K", "3a", 0, 0, 0], ["K", "9e", 0.5, 0, 0], ["La", "9d", 0.5, 0, 0.5], ["Np", "3b", 0, 0, 0.5], ["Te", "6c", 0, 0, 0.2406], ["Te", "18h", 0.1645, 0.8355, 0.5729]], "relaxed_in": "r²SCAN+rVV10", "starting_structure": "a calculated one from the Alexandria database"}, "ground_state": {"method": "r²SCAN+rVV10", "program": "dft", "energy_above_hull_meV_per_atom": 0, "magnetic_order": "ferromagnetic", "kind_of_order_is_decided_in_this_method": false}, "notes_on_the_results": {"notes": ["Two bands of one spin meet at the valence top, to within 5 meV.", "The remaining notes are on the crystal's structure and ground state.", "The magnetic order is undecided, since the states that were compared may fill their orbitals differently."]}, "run_times": {"this_property": ["r²SCAN+rVV10 single point with band energies, 5 runs (16 atoms, 4×4×4 k-mesh, spin-polarised): from 96 s (bands at 16 k-points) to 19 min (bands at 320 k-points) on 16 vCPUs (Intel Xeon), summing to 34 min.", "BoltzTraP2, band interpolation and Boltzmann transport (16 atoms, 13 bands, 227 irreducible k-points): 4 s on 4 vCPUs (Intel Xeon).", "Together these used 8.9 vCPU-hours."]}}